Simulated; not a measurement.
{"film": "amorphous In–Ga–Zn oxide (In:Ga:Zn = 4:2:3)", "defect": "one added H", "series": "Added H atoms in amorphous In–Ga–Zn oxide (In:Ga:Zn = 4:2:3), from site to site", "method": "Plane-wave PAW DFT in our DFT code, at the one k-point (¼, ¼, ¼) and at the film's own fixed lattice. r²SCAN found the structures, with the middle of a smooth cutoff at 330 eV in the searches and then at 540 eV. HSE06, DD-PBE0 and HISS are single points at those structures, at 510 eV. DD-PBE0 has 1/ε∞ = 0.267 of exact exchange, by the film's calculated ε∞, and HISS is a double range-separated hybrid. An even number of electrons was relaxed without spin, and then tested for a lower magnetic state in r²SCAN, but in the hybrids only at saddles with a narrow gap. \"HSE06, relaxed\" is no single point, but has each structure converged again in HSE06. At each charge DFT relaxed starting structures about the site, and for a full shell that stayed there a learned potential proposed more. The lowest form at the site was taken, which needn't be the lowest in the cell. Where hops were searched, it then settled, step by step, into any lower minimum that it reaches with its electrons kept, either over less than 0.2 eV or, if that minimum is no hop away, by a way no higher than its lowest hop. Values are for the settled form unless they say otherwise. H was searched throughout one sphere, of radius 3.5 Å about an O, so its forms lie at different places. At +1 it's a hydroxyl. At −1 it was searched as H⁻ on metal, and separately as a hydroxyl beside two electrons that metals trap within 4.2 Å of the H, and a level takes the lower of those in each method unless it says otherwise. That second search mostly began by drawing two metals together as the O between them made way. It had no learned potential, hops or settling, so how fast its form arises is unknown, and charge 0 wasn't started from it. A formation energy has the Fermi level at the conduction edge, counts O from ½O₂ and H from ½H₂ at rest, and has Kumagai and Oba's correction for a charge's images. A level (q/q′) is the Fermi level at which those charges tie. Levels are counted from the same method's conduction edge in the perfect cell, with its atoms at rest, so a negative one is in the gap and a positive one in the band. That edge is at Γ, from a 2×2×2 mesh. Electrons that spread over more than a quarter of the atoms are the band's, and give no value. Atoms' shares and charges, lengths and harmonic wavenumbers are r²SCAN's. A free energy adds the ideal gas and three modes for each atom that comes or goes, and no other change in the film's vibrations or edges. To see whether the glass itself had relaxed, each full shell's form was undone, with any missing O put back in the best of up to 25 holes. A form one hop away wasn't, and may include such a gain. It's the end of one of the lowest few hops, and others may end lower. In, Ga and Zn count as bonded to O within 2.65, 2.35 and 2.5 Å, and to H within 2.45, 2.2 and 2.25. A bond to O is broken or made if it passes that by 0.15 Å on both sides. Coordinates are in Å from the O, the vacant site, the H or the middle of two H.", "film's_making": "The film is modelled by 6 cubic, periodic and stoichiometric cells of 168 atoms, with no surface and no hydrogen of their own. A learned potential cooled each from a melt, at 10 K/ps from 1,900 to 700 K, at no pressure. 2 more of this film's cells were dropped for beginning to crystallise. r²SCAN relaxed the cells to zero pressure, though a cube keeps a shear stress of about 1 GPa, and aged them: it put a vacancy (neutral, and +2) or a proton at each O, or a hydride beside each metal atom, relaxed, undid that and relaxed again, and kept any form that was over 0.04 eV lower with no O–O or metal–metal bond. A wider search can still find lower ones. A sputtered or ALD film isn't made so, and its structure may differ.", "known_errors": "At 34 sites r²SCAN's search was repeated with twice the effort and another seed. Of their 60 forms, 49 kept their energy within 0.05 eV. Seven came out lower, by up to 0.4 eV (about 30% of r²SCAN's gap), and four higher, by up to 0.75. Forms in five compositions were relaxed again in cells eight times as large, in r²SCAN at the lower cutoff and with no new search. Some bare vacancies then gave their electrons to the band, and fell by 0.4 to 1.5 eV (30% of r²SCAN's gap or more), so the small cell can hold forms that a film wouldn't. They were all three neutral ones whose filled level lay within 0.3 eV of the conduction edge, three of 13 from there to 0.7, and seven of nine at +1 within 0.6, but none of 13 deeper forms. With electrons kept at the defect, 39 levels moved by 0.05 eV (root mean square; 4% of that gap), and 81 formation energies by 0.06, but 20 others, in which more than five atoms move over 0.5 Å, by 0.18 (15%). At the same structures, 16 r²SCAN levels differed in VASP by 0.04 eV, and 40 formation energies by 0.07 (root mean squares; 3 and 5% of the gap). From each method's conduction edge, 29 levels lay on average 0.57 eV higher in r²SCAN than in the RPA with G₀W₀'s edge, and 0.40 higher in HSE06 (19 and 14% of G₀W₀'s gap). DD-PBE0's and HISS's differed from the RPA's by 2 and 5% of it (root mean squares), though their gaps are 17% wider. Those tests were made before the hydroxyl was searched at −1. With about twice the starts its energy stayed within 0.05 eV at 17 of 24 sites, fell at six, by up to 0.3 eV (about 25% of r²SCAN's gap), and rose at one, by 0.4. A site then also starts from the whole cell's other minima, which lowered about one in eight, by a median of 0.3 eV and up to 1.2. Others may be missed by as much. In cells eight times as large, 20 forms with two electrons trapped beside one H were relaxed again too. Five of the nine whose filled level lay over r²SCAN's conduction edge or within 0.3 eV of it gave them to the band, but none of 11 deeper ones. With their electrons kept, their levels moved by 0.05 eV (root mean square; 3% of r²SCAN's gap). With the hydroxyl, 13 r²SCAN levels differed in VASP by 0.02 eV (2% of the gap), and 11 lay on average 0.57 eV over the RPA's, HSE06's 0.36 over, DD-PBE0's 0.04 under and HISS's 0.06 over (19, 12, 1 and 2% of G₀W₀'s gap). The correction for images puts its whole charge at the H, which by a model of two point charges lowers its level by about 0.02 eV.", "lab_check": "We found no measured thermodynamic level or formation energy of this defect in an amorphous film, so those and their trends with composition are unchecked. r²SCAN and HSE06 make H a shallow donor in crystalline ZnO, In₂O₃ and β-Ga₂O₃, as H or muonium is observed to be, while DD-PBE0 and HISS put its (+1/−1) level 0.3 eV under β-Ga₂O₃'s conduction edge. In dense amorphous InGaZnO₄ each method makes the lowest H⁺ stabler than the lowest H⁻ up to the conduction edge, in all eight cells, and in HSE06 no neutral atom was stable at any of 58 sites, as measured carriers and muons imply. A hydroxyl beside two trapped electrons, which was searched after that check, is stabler than the cell's lowest H⁺ at the edge in one of them in DD-PBE0 and HISS, and in none in r²SCAN or HSE06. With no bar set, H⁻'s filled level there (at the 50 or so sites where it stood out from the valence band) was on average 27% shallower in HSE06 than a measured state that grows with H but may be OH's, and 3 to 6% deeper in HISS and DD-PBE0. Five of hydrogen's harmonic wavenumbers in crystalline ZnO and In₂O₃ were 5.3% from measured ones in r²SCAN (root mean square, with the stretches' anharmonicity taken out), which just misses our bar of 5%. HSE06's gap of amorphous InGaZnO₄ is 21% under measured ones, and DD-PBE0's and HISS's are 8 to 9% over.", "cell": {"atoms": "In32 Ga16 Zn24 O96", "side_Å": 13.03, "film's_density_g/cm³": 6.04}, "site": "cell 6, site 86, an O that was chosen at random, apart from its cell's others", "cell's_gap_eV": {"r²SCAN": 1.01, "HSE06": 2.14, "DD-PBE0": 3.0, "HISS": 3.04, "HSE06, relaxed": 2.21}, "calculated_static_permittivity_in_the_correction": 13.1, "charges": [{"charge": "+1", "starting_structures": "53, of which 12 went to another place or bonding", "hydrogen_is": "a hydroxyl", "hydrogen": [{"nearest_O_Å": 0.995, "next_O_Å": 1.77, "between_those_O_Å": 2.75, "nearest_O's_metals": "Ga at 1.89 Å (5 O), Zn at 1.93 Å (4 O)", "Bader_charge_e": 0.62}], "from_the_chosen_site_Å": 1.88, "film's_change": {"furthest_move": "Ga by 0.71 Å", "move_over_0.5_Å": "1 Ga and 1 O", "bonds_broken": "1 Ga–O", "bonds_made": "1 Ga–O"}, "atoms_within_3.5_Å_xyz": "H 0.00 0.00 0.00; O 0.93 -0.35 -0.08; O -1.53 0.68 0.59; Ga 1.54 -0.31 1.71; Zn 1.84 0.95 -1.18; O 0.97 1.53 2.13; Ga -2.75 -0.60 0.11; O 0.08 -0.99 2.69; In -1.01 1.01 2.74; O 1.43 2.76 -0.47; O -1.16 1.82 -2.34; Zn -2.27 2.20 -0.59; Zn 0.19 3.11 0.96; O 0.21 -3.46 0.23; O 1.67 0.35 -3.04", "H's_wavenumbers_cm⁻¹": [3158, 1146, 961], "formation_energy_eV": {"r²SCAN": -1.02, "HSE06": -0.88, "DD-PBE0": -0.52, "HISS": -0.6, "HSE06, relaxed": -0.81}, "of_which_the_images'_correction_in_r²SCAN_eV": 0.09}, {"charge": "0", "searched_without": "any start from the hydroxyl beside trapped electrons, which with one electron may be a form too, and the lowest", "starting_structures": "2, of which 1 trapped their charge elsewhere in the film and 1 gave electrons to the conduction band", "no_form": "r²SCAN found none here, and the hybrids weren't tried."}, {"charge": "−1", "searched_as": "H⁻ on metal", "starting_structures": "45, of which 8 went to another place or bonding and 16 gave electrons to the conduction band", "hydrogen_is": "H on metal", "hydrogen": [{"nearest_O_Å": 2.602, "its_metals": "Zn at 1.58 Å (3 O), In at 2.01 Å (5 O)", "Bader_charge_e": -0.42}], "from_the_chosen_site_Å": 2.97, "film's_change": {"furthest_move": "O by 1.69 Å", "move_over_0.5_Å": "2 O and 2 Zn", "bonds_broken": "2 Zn–O", "bonds_made": "1 Ga–O and 3 Zn–O"}, "atoms_within_3.5_Å_xyz": "H 0.00 0.00 0.00; Zn 0.96 -1.09 -0.62; In -0.60 1.51 -1.18; O 0.75 2.47 0.33; O -2.08 0.12 -1.70; Zn 2.28 1.43 -0.26; O 0.24 -0.22 2.69; O 0.83 -2.61 0.59; Zn -0.50 2.15 1.74; O -2.05 1.99 0.43; O 1.30 1.43 -2.18; O 2.92 -0.50 -0.40; O -2.49 -1.13 1.28; O 0.88 -1.62 -2.48; Zn -3.10 0.33 0.06; Ga 0.73 -1.98 2.32", "H's_wavenumbers_cm⁻¹": [1748, 934, 579], "highest_filled_Kohn–Sham_level_with_over_8%_on_H,_where_near_or_over_the_valence_edge_eV": {"r²SCAN": -0.96, "HSE06": -1.8, "DD-PBE0": -2.65, "HISS": -2.64, "HSE06, relaxed": -1.9}, "formation_energy_eV": {"r²SCAN": 1.4, "HSE06": 1.28, "DD-PBE0": 0.9, "HISS": 0.9, "HSE06, relaxed": 1.23}, "of_which_the_images'_correction_in_r²SCAN_eV": 0.11, "a_lower_form_one_hop_away": {"hop": "H moves among the metals", "barrier_in_r²SCAN_eV": 1.17, "formation_energy_eV": {"r²SCAN": 1.05, "HSE06": 0.89, "DD-PBE0": 0.51, "HISS": 0.49, "HSE06, relaxed": 0.86}}, "to_add_for_a_free_energy_eV": {"for its H, against 0.05 bar of H₂": {"100 °C": 0.32}}}, {"charge": "−1", "searched_as": "a hydroxyl beside two trapped electrons", "starting_structures": "101, of which 57 gave electrons to the conduction band, 9 went to another place or bonding and 2 trapped their charge elsewhere in the film", "hydrogen_is": "a hydroxyl", "hydrogen": [{"nearest_O_Å": 0.975, "next_O_Å": 1.88, "between_those_O_Å": 2.74, "nearest_O's_metals": "Zn at 2.12 Å (4 O), In at 2.22 Å (6 O), In at 2.38 Å (4 O)", "Bader_charge_e": 0.6}], "trapped_electrons": {"of_the_highest_filled_level": "Ga with 3 O has 20% (and gains 0.63 e), In with 4 O has 17% (and gains 0.56 e)", "closest_of_those_metals": "Ga–In at 2.76 Å, against 3.62 in the perfect film"}, "from_the_chosen_site_Å": 3.04, "film's_change": {"furthest_move": "O by 2.79 Å", "move_over_0.5_Å": "4 O, 2 Zn, 1 In and 1 Ga", "bonds_broken": "1 In–O, 2 Ga–O and 4 Zn–O", "bonds_made": "2 In–O and 2 Zn–O"}, "atoms_within_3.5_Å_xyz": "H 0.00 0.00 0.00; O -0.34 -0.54 -0.74; O 1.48 0.38 1.10; Zn 1.83 1.92 0.02; Ga 1.91 -1.52 1.05; Zn -0.64 -2.57 -0.22; O 0.32 -2.38 1.46; In 0.16 0.08 -2.81; O 1.69 1.38 -1.85; In -2.66 -0.78 -1.22; O -1.62 1.77 1.86; Ga -2.77 0.45 1.24; O -1.17 2.92 -1.18; O 2.82 -1.78 -0.49; Ga 1.62 0.74 2.91; Zn 3.01 -0.15 -1.64", "H's_wavenumbers_cm⁻¹": [3528, 972, 750], "trapped_electrons'_Kohn–Sham_level_eV": {"r²SCAN": -0.75, "HSE06": -1.42, "DD-PBE0": -2.22, "HISS": -2.02, "HSE06, relaxed": -1.46}, "formation_energy_eV": {"r²SCAN": 0.91, "HSE06": 0.86, "DD-PBE0": 0.51, "HISS": 0.7, "HSE06, relaxed": 0.83}, "of_which_the_images'_correction_in_r²SCAN_eV": 0.05, "relaxed_at_+1,_in_r²SCAN_at_the_lower_cutoff": {"over_the_form_given_at_+1_eV": 1.45, "film's_furthest_atom_from_its_first_place_Å": 2.26}}], "level_(+1/−1)_from_the_conduction_edge_eV": {"r²SCAN": 0.97, "HSE06": 0.87, "DD-PBE0": 0.52, "HISS": 0.65, "HSE06, relaxed": 0.82}, "that_level_with_each_form_at_−1_eV": {"searched as H⁻ on metal": {"r²SCAN": 1.21, "HSE06": 1.08, "DD-PBE0": 0.71, "HISS": 0.75, "HSE06, relaxed": 1.02}, "searched as a hydroxyl beside two trapped electrons": {"r²SCAN": 0.97, "HSE06": 0.87, "DD-PBE0": 0.52, "HISS": 0.65, "HSE06, relaxed": 0.82}}, "that_level_with_the_lower_forms_one_hop_away_eV": {"r²SCAN": 0.97, "HSE06": 0.87, "DD-PBE0": 0.51, "HISS": 0.54, "HSE06, relaxed": 0.82}, "stable_charge_at_the_conduction_edge,_before_any_hop": {"r²SCAN": "+1", "HSE06": "+1", "DD-PBE0": "+1", "HISS": "+1", "HSE06, relaxed": "+1"}, "those_methods_agree_on_it": true, "notes": ["In the first form at −1, the film doesn't go back once the defect is undone, but in r²SCAN stays 0.05 eV over where it began.", "In the second form at −1, the film doesn't go back once the defect is undone, but in r²SCAN stays 1.96 eV over where it began."], "note_on_the_runs": "A run of rough relaxations has up to four, with the time of all and the steps of the longest.", "run_times": ["rough r²SCAN relaxations of a search, in our DFT code, 31 runs (168 to 169 atoms): 51 to 625 s each on 8 vCPUs (AMD EPYC, Intel Xeon).", "relaxations with a learned potential, and not DFT, 2 runs (169 atoms): 5 to 8 s each on one shared H100.", "r²SCAN relaxation and single point, in our DFT code, 6 runs (168 to 169 atoms): 218 to 659 s each on 8 vCPUs (AMD EPYC, Intel Xeon).", "single points in HSE06, DD-PBE0, HISS, with the search for lower states, in our DFT code, 3 runs (168 to 169 atoms): 39 to 53 s each on one H200.", "HSE06 relaxation and single point, in our DFT code, 2 runs (169 atoms): 20 to 23 s each on one H200.", "r²SCAN force constants by finite differences, in our DFT code, 3 runs (169 atoms): 235 to 583 s each on 8 vCPUs (AMD EPYC, Intel Xeon).", "the molecule H₂ in each method, in our DFT code (2 atoms): 179 s on 8 vCPUs (AMD EPYC).", "rough r²SCAN relaxations of a search, in our DFT code, 28 runs (168 to 169 atoms): 138 to 3,988 s each on 4 vCPUs (AMD EPYC, Intel Xeon).", "single points in HSE06, DD-PBE0, HISS, with the search for lower states, in our DFT code (169 atoms): 42 s on one H100.", "HSE06 relaxation and single point, in our DFT code, 2 runs (168 to 169 atoms): 25 to 28 s each on one H100.", "single points in r²SCAN, HSE06, DD-PBE0, HISS, with the search for lower states, in our DFT code (168 atoms): 136 s on one H200.", "single points in HSE06, with the search for lower states, in our DFT code (168 atoms): 36 s on one H200."]}